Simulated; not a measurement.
{"formula": "AgCd2GaSe2S2", "space_group": "Pm", "property": "electronic permittivity and Born charges", "method": {"name": "HSE06 perturbation theory, with the ions held, on the structure from r²SCAN+rVV10", "program": "dft", "known_error": "In our tests of HSE06 on 19 crystals without moments, the electronic permittivity was typically 2% from the measured one, and at worst 35% too low."}, "notes": ["HSE06, or a U, can also open a gap in a crystal that is really a metal, and an insulator's response then doesn't apply to it.", "The structure's stability wasn't tested in HSE06.", "The remaining notes are on the crystal's structure and ground state.", "r²SCAN+rVV10 puts Cu's and Ag's filled d levels too high, so such a compound's gap is typically 0.6 to 1.1 eV too narrow, and can close."], "caution": "Some of these results are doubtful; see the notes after them.", "structure": {"cell": {"a": 6.802, "b": 4.057, "c": 7.253, "beta": 91.28}, "sites": [["Ag", "1a", 0, 0, 0], ["Cd", "1b", 0.0036, 0.5, 0.478], ["Cd", "1b", 0.5336, 0.5, 0.1313], ["Ga", "1a", 0.5109, 0, 0.6379], ["Se", "1a", 0.377, 0, 0.9408], ["Se", "1a", 0.8592, 0, 0.6602], ["S", "1b", 0.3934, 0.5, 0.4826], ["S", "1b", 0.8923, 0.5, 0.1574]], "relaxed_in": "r²SCAN+rVV10", "starting_structure": "a calculated one from the Materials Project"}, "values": {"electronic_permittivity": null, "refractive_index": null, "principal_refractive_indices": null, "birefringence": null, "reflectance_below_the_gap": null, "electronic_polarisability_Å3_per_formula_unit": null, "electronic_permittivity_tensor": null, "born_charges_e": null}, "ground_state": {"method": "r²SCAN+rVV10", "program": "dft", "energy_above_hull_meV_per_atom": 114, "magnetic_order": "none"}, "notes_on_the_results": {"notes": ["The numbers that follow are only as calculated, and are too unsure to count as results. The response to a field didn't converge with the k-points of our usual mesh, and no finer one was run. In HSE06 the least direct gap is under our limit of 0.3 eV, below which the response to a field may not be converged.", "Electronic permittivity ε∞, with the ions held: 6.59 along b, and from 6.09 to 6.56 in the plane of a and c, with a mean of 6.41. Well below the gap and above the vibrations, the mean gives a refractive index of 2.532, and the birefringence is 0.098.", "Born charges in e, as means over directions, with their range over an element's sites: Ag +1.12, Cd +2.25, Ga +2.51, Se −1.75, S −2.57 to −2.06.", "The crystal has no gap in r²SCAN+rVV10, and a separate run found one of 0.18 eV in HSE06.", "Where the gap without exact exchange is narrow or closed, as it is here, HSE06's electronic permittivity can be far off.", "The remaining notes are on the crystal's structure and ground state.", "Another structure of this formula, one from the Materials Project in space group Cm, lies 30 meV per atom below the crystal."]}, "run_times": {"this_property": ["HSE06 single point (8 atoms, 48 k-points): 25 s on 16 vCPUs (AMD EPYC).", "HSE06 DFPT permittivity and Born charges with their ground state (8 atoms, 48 k-points): 24 min on 16 vCPUs (Intel Xeon).", "Together these used 6.5 vCPU-hours."]}}